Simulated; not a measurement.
{"material": "amorphous Ge₂Nb₂O₉ on monolayer WSe₂", "family": "amorphous insulators on monolayer channels", "design": {"channel": "WSe2", "host": "Ge", "guest": "Nb", "share": 0.5, "nitrogen": 0}, "what": "one periodic stack of amorphous Ge₂Nb₂O₉ and monolayer WSe₂, with two interfaces", "formula": "Nb20W12Ge20H8O94Se24", "method": "A stack is periodic, with one perfect trigonal prismatic sheet of 12 formula units between the two faces of a film of the insulator. The film was melted and quenched alone by the learned potential PET-MAD, with every mass set to 25 u, and four hydrogens on each face, which extra anions balance (two H₂O in an oxide). Restraints kept it within 21 Å, the anions apart, and each hydrogen on an anion near its face. That potential, with D3's dispersion, laid the sheet on the film and set the stack's height. Then r²SCAN+rVV10 relaxed its atoms for up to about eight steps at Γ, and r²SCAN at one other k-point lined up the sheet and the film's middle by the potentials at their atoms. The insulator's edges are medians over 6 cells of the glass alone, which PET-MAD quenched and r²SCAN relaxed. They are from PBE0 with 1/ε∞ of exact exchange, in one snapshot of PET-MAD's zero-point and 300 K vibrations. The sheet is cut from the 2H crystal, as r²SCAN+rVV10 relaxes that. Its edges are the free sheet's in HSE06, each moved as spin–orbit coupling moves r²SCAN's. The code is our DFT code, but for the crystal, the spin–orbit shifts and the glass's ε∞, which are VASP's.", "check_against_measurements": {"summary": "This method failed its check, against 20 barriers for holes by photoemission on MoS₂ and WS₂ of one or more layers. A change of insulator was 1.31 eV off (root mean square), where 0.5 was allowed and predicting no change gives 1.28. The values were 1.0 eV off, and the worst, one each of TiO₂ and ZnO, 2.5 eV. Three changes of channel on silica were 0.95 eV off, against 0.57. Six conduction edges by internal photoemission were from 0.4 eV too low to 1.4 eV too high. These figures are from before hydrogen was tethered to the anions in the melt. The channel's gap, which the barrier for electrons subtracts, is unchecked, as are the density, the permittivity and the bonds.", "properties": {}}, "caveats": ["The barriers rest on the dipoles of the film's faces, which the potential and the assumed amount of hydrogen set, and the standard errors leave that out. The potential feels no long-range field, and nothing keeps a film unpolarised. So a stack's barriers are for the film's middle, between faces whose own can differ by 2 eV. An insulator that is grown on a sheet may meet it quite differently, and its screening of the sheet's gap isn't included.", "A stack has a gap if r²SCAN gives it over 0.3 eV at its one k-point. The others are averaged in, and the mean is unsound if they are the majority.", "By our own rule, a cell is partly crystallised if its cations' strongest Bragg peak is over half a perfect crystal's. Glassy ones have 0.15 to 0.4 of it, and some lie between.", "The hybrid's gaps of these glasses can miss those of real films by about 2 eV either way. Silica's is 9.9 eV against a measured 8.9 (Afanas'ev and Stesmans, 2000).", "The quick quench leaves defects in some films, such as molecules of water, or silicon with under four anions."], "this_stack": {"electron_barrier_ev": -0.373, "hole_barrier_ev": 4.838, "r2scan_gap_at_one_k_point_ev": 0.767}, "mean_of_all_stacks": {"electron_barrier_ev": -0.117, "hole_barrier_ev": 4.583, "percent_with_a_gap": 100.0}, "partly_crystallised": false, "strongest_bragg_peak_of_the_cations": 0.224, "closest_pair_across_without_hydrogen": {"atoms": "Se–O", "angstrom": 2.97}, "hydrogens_on_no_anion": 0, "oxygens_with_two_or_more_hydrogens": 1, "quench_ps": 15.3, "structure_from_learned_potential": {"lattice_angstrom": [[11.424, 0.0, 0.0], [-5.712, 9.894, 0.0], [0.0, 0.0, 28.604]], "sites_fractional": [["W", 0.1743, 0.6675, 0.0545], ["Se", 0.8407, 0.3346, 0.9958], ["Se", 0.8407, 0.3348, 0.1122], ["W", 0.3421, 0.0014, 0.055], ["Se", 0.0083, 0.6685, 0.9963], ["Se", 0.0066, 0.6673, 0.1123], ["W", 0.1744, 0.1693, 0.0545], ["Se", 0.8422, 0.8355, 0.9954], ["Se", 0.8387, 0.835, 0.111], ["W", 0.3409, 0.5012, 0.0538], ["Se", 0.0087, 0.1691, 0.9959], ["Se", 0.0067, 0.1677, 0.112], ["W", 0.5076, 0.8348, 0.0542], ["Se", 0.1738, 0.5013, 0.996], ["Se", 0.1742, 0.5003, 0.1122], ["W", 0.5081, 0.3347, 0.0536], ["Se", 0.1754, 0.0023, 0.9981], ["Se", 0.1733, 0.0015, 0.1126], ["W", 0.6739, 0.668, 0.0531], ["Se", 0.3403, 0.3339, 0.9956], ["Se", 0.3426, 0.3357, 0.1117], ["W", 0.8405, 0.002, 0.0534], ["Se", 0.5067, 0.6683, 0.9954], ["Se", 0.5079, 0.6677, 0.1118], ["W", 0.6739, 0.1683, 0.054], ["Se", 0.3409, 0.8346, 0.9968], ["Se", 0.3409, 0.8338, 0.1129], ["W", 0.8403, 0.5009, 0.0539], ["Se", 0.5065, 0.1666, 0.9959], ["Se", 0.5084, 0.1694, 0.1126], ["W", 0.0065, 0.8342, 0.0544], ["Se", 0.6745, 0.501, 0.9952], ["Se", 0.674, 0.5022, 0.1117], ["W", 0.007, 0.3345, 0.0542], ["Se", 0.6733, 0.0014, 0.9957], ["Se", 0.6747, 0.0019, 0.1121], ["O", 0.0309, 0.5891, 0.8213], ["O", 0.3029, 0.0917, 0.7404], ["O", 0.6197, 0.0693, 0.7523], ["O", 0.5922, 0.7115, 0.6112], ["O", 0.988, 0.7225, 0.436], ["Ge", 0.1883, 0.7951, 0.5137], ["O", 0.66, 0.0855, 0.5895], ["O", 0.9093, 0.4562, 0.4523], ["O", 0.8212, 0.1196, 0.6773], ["O", 0.9024, 0.8959, 0.4139], ["Nb", 0.8345, 0.5443, 0.4077], ["Ge", 0.9244, 0.7322, 0.6194], ["Ge", 0.0755, 0.2352, 0.2423], ["Nb", 0.0586, 0.1933, 0.5428], ["Nb", 0.962, 0.1383, 0.7266], ["O", 0.7641, 0.5258, 0.851], ["O", 0.2067, 0.288, 0.8435], ["Ge", 0.2304, 0.1485, 0.4078], ["O", 0.6937, 0.492, 0.4519], ["O", 0.543, 0.562, 0.5233], ["O", 0.9836, 0.7301, 0.2838], ["O", 0.5608, 0.3837, 0.7412], ["Nb", 0.6079, 0.4169, 0.805], ["O", 0.1288, 0.6189, 0.5159], ["O", 0.4398, 0.6215, 0.7409], ["O", 0.5001, 0.054, 0.3911], ["O", 0.0114, 0.3304, 0.5247], ["Ge", 0.4933, 0.6569, 0.7993], ["Ge", 0.6427, 0.3455, 0.4867], ["O", 0.7904, 0.576, 0.763], ["Nb", 0.0554, 0.4606, 0.4773], ["Nb", 0.9084, 0.6462, 0.8152], ["O", 0.6768, 0.2014, 0.3016], ["O", 0.4096, 0.761, 0.3858], ["O", 0.982, 0.2951, 0.2129], ["O", 0.2109, 0.8793, 0.9108], ["O", 0.6538, 0.9656, 0.4339], ["O", 0.6376, 0.7432, 0.3795], ["O", 0.1014, 0.2947, 0.2996], ["Nb", 0.7152, 0.4895, 0.6998], ["Ge", 0.0506, 0.0065, 0.6269], ["O", 0.893, 0.8692, 0.6069], ["Nb", 0.9866, 0.8986, 0.267], ["Ge", 0.6524, 0.9351, 0.7506], ["O", 0.8685, 0.6515, 0.6739], ["O", 0.7693, 0.3567, 0.7118], ["O", 0.9166, 0.1245, 0.5863], ["O", 0.4134, 0.0043, 0.2995], ["O", 0.3894, 0.5587, 0.4535], ["Nb", 0.3959, 0.4113, 0.4868], ["Ge", 0.8131, 0.1624, 0.6214], ["O", 0.18, 0.6108, 0.4271], ["O", 0.9523, 0.8018, 0.8539], ["Nb", 0.8148, 0.4524, 0.594], ["O", 0.2485, 0.3389, 0.5241], ["O", 0.4334, 0.2844, 0.8237], ["O", 0.0153, 0.5975, 0.3678], ["Ge", 0.7477, 0.2425, 0.7574], ["O", 0.7976, 0.6438, 0.3643], ["O", 0.9185, 0.4518, 0.2861], ["Nb", 0.0892, 0.3106, 0.3658], ["O", 0.8968, 0.2376, 0.7642], ["O", 0.5916, 0.8495, 0.6971], ["O", 0.2645, 0.8469, 0.7003], ["O", 0.201, 0.6541, 0.885], ["Ge", 0.3187, 0.5958, 0.4064], ["Nb", 0.5187, 0.9317, 0.561], ["O", 0.06, 0.8362, 0.5205], ["O", 0.5006, 0.0064, 0.5018], ["Nb", 0.6754, 0.7092, 0.5534], ["O", 0.6702, 0.2325, 0.4549], ["Ge", 0.8191, 0.3308, 0.3279], ["O", 0.1059, 0.88, 0.6295], ["O", 0.2869, 0.8115, 0.8006], ["O", 0.9804, 0.6199, 0.5972], ["O", 0.0481, 0.8002, 0.7646], ["Ge", 0.8066, 0.799, 0.3677], ["Ge", 0.5851, 0.86, 0.385], ["O", 0.9978, 0.0678, 0.4971], ["O", 0.8617, 0.8794, 0.314], ["O", 0.3019, 0.8711, 0.5596], ["O", 0.1711, 0.9967, 0.2844], ["O", 0.5727, 0.5682, 0.8149], ["O", 0.2204, 0.0212, 0.8202], ["O", 0.6775, 0.41, 0.6359], ["O", 0.0922, 0.3238, 0.6987], ["O", 0.6921, 0.3044, 0.8029], ["O", 0.4348, 0.8494, 0.6202], ["O", 0.9078, 0.2705, 0.3602], ["O", 0.7519, 0.392, 0.3693], ["O", 0.0959, 0.156, 0.3795], ["Nb", 0.2748, 0.2036, 0.7812], ["O", 0.8093, 0.8053, 0.505], ["Ge", 0.0322, 0.6208, 0.3063], ["O", 0.1776, 0.5469, 0.7649], ["O", 0.0972, 0.3609, 0.4325], ["O", 0.1472, 0.1291, 0.5851], ["O", 0.5843, 0.834, 0.8004], ["Ge", 0.559, 0.06, 0.3328], ["Nb", 0.9789, 0.8937, 0.4734], ["O", 0.7701, 0.6266, 0.5803], ["Nb", 0.5208, 0.6753, 0.6725], ["Ge", 0.1459, 0.7481, 0.4118], ["O", 0.3246, 0.1391, 0.3617], ["O", 0.3504, 0.6046, 0.8343], ["Nb", 0.1197, 0.9467, 0.8743], ["Ge", 0.5725, 0.0588, 0.4468], ["O", 0.7487, 0.3881, 0.5348], ["O", 0.1884, 0.8469, 0.3612], ["Nb", 0.2269, 0.8991, 0.7591], ["O", 0.9951, 0.0583, 0.2425], ["O", 0.2568, 0.4844, 0.3592], ["O", 0.6076, 0.582, 0.6863], ["O", 0.2295, 0.2946, 0.2128], ["O", 0.1611, 0.0191, 0.4473], ["Ge", 0.2754, 0.9939, 0.3286], ["Nb", 0.2429, 0.4716, 0.7222], ["Ge", 0.2168, 0.6399, 0.8211], ["O", 0.328, 0.5613, 0.6643], ["O", 0.0381, 0.0642, 0.6802], ["O", 0.5937, 0.8367, 0.539], ["O", 0.8201, 0.973, 0.7504], ["Nb", 0.2977, 0.8988, 0.635], ["O", 0.929, 0.8176, 0.2065], ["O", 0.0873, 0.1354, 0.7713], ["O", 0.2582, 0.8489, 0.4575], ["O", 0.3328, 0.3097, 0.4304], ["O", 0.1031, 0.0741, 0.9027], ["O", 0.3079, 0.361, 0.7497], ["O", 0.628, 0.9539, 0.3332], ["O", 0.3912, 0.07, 0.6358], ["O", 0.8746, 0.3359, 0.613], ["O", 0.1914, 0.6635, 0.2851], ["O", 0.4807, 0.3057, 0.5025], ["H", 0.9173, 0.7286, 0.2031], ["H", 0.2749, 0.2477, 0.2236], ["H", 0.9651, 0.3527, 0.2334], ["H", 0.2275, 0.6141, 0.3013], ["H", 0.2197, 0.7999, 0.9007], ["H", 0.2798, 0.3701, 0.8566], ["H", 0.1644, 0.2224, 0.8691], ["H", 0.1055, 0.6009, 0.8914]]}, "structure_after_r2scan": {"lattice_angstrom": [[11.424, 0.0, 0.0], [-5.712, 9.894, 0.0], [0.0, 0.0, 28.604]], "sites_fractional": [["W", 0.1854, 0.6818, 0.0557], ["Se", 0.8518, 0.3484, 0.9967], ["Se", 0.851, 0.3487, 0.1136], ["W", 0.3519, 0.0149, 0.0561], ["Se", 0.0188, 0.6821, 0.9971], ["Se", 0.0174, 0.6813, 0.1136], ["W", 0.1849, 0.1827, 0.0557], ["Se", 0.8525, 0.8493, 0.9961], ["Se", 0.8494, 0.8494, 0.1124], ["W", 0.3518, 0.5154, 0.0551], ["Se", 0.0195, 0.1835, 0.9967], ["Se", 0.0173, 0.1812, 0.1136], ["W", 0.5186, 0.8484, 0.0555], ["Se", 0.1845, 0.5152, 0.997], ["Se", 0.1853, 0.5147, 0.114], ["W", 0.5187, 0.3484, 0.0548], ["Se", 0.1862, 0.0167, 0.9986], ["Se", 0.1842, 0.0152, 0.1144], ["W", 0.6845, 0.6818, 0.0543], ["Se", 0.351, 0.3482, 0.9967], ["Se", 0.3536, 0.3495, 0.1132], ["W", 0.8517, 0.0162, 0.0545], ["Se", 0.5174, 0.6821, 0.9964], ["Se", 0.5189, 0.6815, 0.1135], ["W", 0.6848, 0.182, 0.0552], ["Se", 0.3523, 0.8487, 0.9977], ["Se", 0.3522, 0.848, 0.1143], ["W", 0.8511, 0.5148, 0.055], ["Se", 0.5172, 0.1803, 0.9968], ["Se", 0.5191, 0.1829, 0.1138], ["W", 0.0178, 0.8488, 0.0555], ["Se", 0.6851, 0.5148, 0.9962], ["Se", 0.6848, 0.5158, 0.1131], ["W", 0.0181, 0.3486, 0.0556], ["Se", 0.6841, 0.0152, 0.9966], ["Se", 0.6859, 0.0159, 0.1135], ["O", 0.027, 0.5829, 0.8207], ["O", 0.2987, 0.0942, 0.7393], ["O", 0.6147, 0.0673, 0.7499], ["O", 0.5907, 0.7071, 0.61], ["O", 0.9843, 0.7175, 0.4365], ["Ge", 0.1847, 0.7906, 0.5134], ["O", 0.654, 0.0804, 0.5897], ["O", 0.9063, 0.4516, 0.4527], ["O", 0.8166, 0.1153, 0.6767], ["O", 0.9024, 0.8901, 0.4127], ["Nb", 0.8308, 0.5388, 0.4084], ["Ge", 0.9212, 0.7298, 0.619], ["Ge", 0.0717, 0.2309, 0.2417], ["Nb", 0.0542, 0.1888, 0.5425], ["Nb", 0.9591, 0.1356, 0.7269], ["O", 0.7596, 0.5218, 0.8504], ["O", 0.2049, 0.281, 0.8439], ["Ge", 0.2281, 0.1437, 0.4076], ["O", 0.689, 0.486, 0.4525], ["O", 0.5406, 0.5566, 0.523], ["O", 0.9837, 0.7266, 0.2863], ["O", 0.5571, 0.3829, 0.7403], ["Nb", 0.6067, 0.4171, 0.8047], ["O", 0.1237, 0.6145, 0.5157], ["O", 0.4354, 0.6182, 0.7391], ["O", 0.4996, 0.0506, 0.3915], ["O", 0.0079, 0.3265, 0.5249], ["Ge", 0.488, 0.654, 0.7978], ["Ge", 0.6383, 0.3393, 0.4871], ["O", 0.7888, 0.5749, 0.7622], ["Nb", 0.0529, 0.4555, 0.4773], ["Nb", 0.9064, 0.643, 0.8154], ["O", 0.6748, 0.1966, 0.3022], ["O", 0.4087, 0.7561, 0.3865], ["O", 0.9648, 0.2787, 0.2154], ["O", 0.2165, 0.8868, 0.9107], ["O", 0.651, 0.9605, 0.4352], ["O", 0.6387, 0.7404, 0.3803], ["O", 0.0943, 0.2889, 0.3], ["Nb", 0.7111, 0.4896, 0.7002], ["Ge", 0.0475, 0.0037, 0.6266], ["O", 0.8904, 0.8672, 0.6064], ["Nb", 0.9859, 0.8922, 0.2653], ["Ge", 0.6481, 0.9334, 0.7491], ["O", 0.8645, 0.6536, 0.6739], ["O", 0.7657, 0.3554, 0.7104], ["O", 0.9093, 0.1185, 0.5847], ["O", 0.4117, 0.9968, 0.3002], ["O", 0.3881, 0.5544, 0.4531], ["Nb", 0.3927, 0.4061, 0.4863], ["Ge", 0.8082, 0.1572, 0.6208], ["O", 0.1787, 0.6069, 0.4279], ["O", 0.9539, 0.7966, 0.854], ["Nb", 0.8138, 0.45, 0.5941], ["O", 0.2452, 0.3349, 0.5234], ["O", 0.4324, 0.2848, 0.8227], ["O", 0.0126, 0.5924, 0.3691], ["Ge", 0.743, 0.2403, 0.7556], ["O", 0.7933, 0.6373, 0.3649], ["O", 0.9178, 0.448, 0.2875], ["Nb", 0.0859, 0.3048, 0.3654], ["O", 0.8912, 0.2345, 0.7632], ["O", 0.5875, 0.8465, 0.6958], ["O", 0.2636, 0.8509, 0.7005], ["O", 0.2071, 0.6644, 0.8834], ["Ge", 0.3154, 0.5902, 0.4062], ["Nb", 0.5127, 0.9266, 0.561], ["O", 0.0564, 0.8321, 0.5203], ["O", 0.4944, 0.0029, 0.5017], ["Nb", 0.6724, 0.7053, 0.5526], ["O", 0.6692, 0.228, 0.4556], ["Ge", 0.8172, 0.3256, 0.3283], ["O", 0.1036, 0.8778, 0.6287], ["O", 0.2846, 0.8108, 0.7996], ["O", 0.9791, 0.6171, 0.5983], ["O", 0.0463, 0.7967, 0.7648], ["Ge", 0.8059, 0.7943, 0.366], ["Ge", 0.5841, 0.8553, 0.386], ["O", 0.9945, 0.064, 0.4965], ["O", 0.8606, 0.8748, 0.3128], ["O", 0.2981, 0.864, 0.5593], ["O", 0.17, 0.9894, 0.2842], ["O", 0.5719, 0.5693, 0.8131], ["O", 0.2162, 0.0195, 0.819], ["O", 0.6776, 0.411, 0.6353], ["O", 0.0871, 0.3205, 0.6985], ["O", 0.6888, 0.303, 0.8012], ["O", 0.4295, 0.8404, 0.6198], ["O", 0.9043, 0.2663, 0.3621], ["O", 0.7506, 0.3874, 0.3699], ["O", 0.0938, 0.1505, 0.3794], ["Nb", 0.2726, 0.2047, 0.7811], ["O", 0.8073, 0.8039, 0.5045], ["Ge", 0.0321, 0.6168, 0.3074], ["O", 0.175, 0.5496, 0.7625], ["O", 0.0967, 0.3579, 0.4326], ["O", 0.1435, 0.127, 0.5851], ["O", 0.5777, 0.8312, 0.7984], ["Ge", 0.5576, 0.0546, 0.3332], ["Nb", 0.9762, 0.8896, 0.4727], ["O", 0.7708, 0.6256, 0.5788], ["Nb", 0.5143, 0.6723, 0.6712], ["Ge", 0.1414, 0.7416, 0.4117], ["O", 0.3221, 0.1308, 0.3623], ["O", 0.3432, 0.5981, 0.8316], ["Nb", 0.1193, 0.9464, 0.8749], ["Ge", 0.57, 0.0542, 0.4474], ["O", 0.744, 0.3845, 0.5351], ["O", 0.186, 0.8396, 0.361], ["Nb", 0.2241, 0.9012, 0.7603], ["O", 0.0002, 0.0549, 0.242], ["O", 0.2515, 0.48, 0.3589], ["O", 0.6017, 0.579, 0.6851], ["O", 0.2303, 0.3054, 0.2154], ["O", 0.1595, 0.0165, 0.4481], ["Ge", 0.2727, 0.9868, 0.3284], ["Nb", 0.2379, 0.4708, 0.7207], ["Ge", 0.212, 0.6387, 0.8203], ["O", 0.3229, 0.5576, 0.6621], ["O", 0.0354, 0.0611, 0.68], ["O", 0.5883, 0.8328, 0.5387], ["O", 0.815, 0.9691, 0.7496], ["Nb", 0.294, 0.8935, 0.6356], ["O", 0.9257, 0.8054, 0.2071], ["O", 0.0821, 0.134, 0.7711], ["O", 0.2538, 0.8446, 0.4571], ["O", 0.331, 0.3055, 0.4297], ["O", 0.1002, 0.0733, 0.9016], ["O", 0.3018, 0.361, 0.75], ["O", 0.6284, 0.9503, 0.3345], ["O", 0.3898, 0.0643, 0.6335], ["O", 0.8714, 0.331, 0.6124], ["O", 0.1915, 0.6582, 0.2869], ["O", 0.4756, 0.2985, 0.5025], ["H", 0.924, 0.7229, 0.1985], ["H", 0.2675, 0.2459, 0.2149], ["H", 0.9602, 0.3488, 0.233], ["H", 0.223, 0.5999, 0.2993], ["H", 0.226, 0.8075, 0.9003], ["H", 0.2778, 0.3611, 0.8582], ["H", 0.1588, 0.2132, 0.8691], ["H", 0.1187, 0.6029, 0.896]]}, "definitions": "The barrier for holes is the channel's valence edge less the insulator's, and that for electrons is the insulator's conduction edge less the channel's. By our own rule, the glass's valence edge passes over one filled level for every 20 anions, which in oxides usually puts it 0.2 to 0.7 eV under the highest, and with nitrogen can put it further. Its conduction edge passes over up to as many empty levels that are spread over fewer than ten atoms.", "run_times": ["r²SCAN and HSE06 on the channel in our DFT code, 2 runs (3 to 12 atoms): 24 to 45 s each on 16 vCPUs (AMD EPYC, Intel Xeon).", "melt, quench and vibrations of the glass with PET-MAD, 6 runs (104 atoms): 2,745 to 3,048 s each on 4 vCPUs (AMD EPYC).", "r²SCAN relaxation of the glass in our DFT code, 6 runs (104 atoms): 294 to 513 s each on 16 vCPUs (AMD EPYC, Intel Xeon).", "levels of the glass in our DFT code, once with HSE06 and twice with dielectric-dependent PBE0, 6 runs (104 atoms): 344 to 801 s each on 16 vCPUs (AMD EPYC).", "melt and quench of the film with PET-MAD, 16 runs (142 atoms): 1,594 to 2,829 s each on 4 vCPUs (AMD EPYC).", "relaxation of the sheet on the film with PET-MAD and D3, 16 runs (178 atoms): 374 to 733 s each on 4 vCPUs (AMD EPYC).", "r²SCAN+rVV10 relaxation of the stack in our DFT code, 16 runs (178 atoms): 95 to 278 s each on 16 vCPUs (AMD EPYC, Intel Xeon)."]}